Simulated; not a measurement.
{"formula": "BiSbTe3", "space_group": "P2/m", "property": "lattice thermal conductivity", "of": {"temperature_K": 300}, "method": {"name": "the phonons' Boltzmann equation with three-phonon, four-phonon and isotope scattering, and wave-like tunnelling between branches, on forces from r²SCAN+rVV10", "program": "The DFT code, phono3py 4.13 and FourPhonon 1.3, with our own scripts for the force constants", "known_error": "In our test of r²SCAN+rVV10 near 300 K on 14 crystals of layers or chains, and none of molecules, it was typically a factor of 1.4 from the measured value, and mostly too high."}, "notes": ["The conductivity is the ordered model's. Scattering by disorder is left out, so the disordered alloy's may be several times lower, above all where it mixes unlike masses.", "The conductivity is a mean over directions, for the perfect lattice as it is at 0 K, whether or not that survives to this temperature.", "The force constants were fitted to the forces in 142 randomly displaced supercells, with Born charges found by perturbation theory with r²SCAN.", "Across weak bonds the value is the least sure: in three layered crystals, other random supercells moved it by 11 to 24%, and the ratio of the best direction to the worst by up to 37%.", "The strongest bonds set the cubic forces' share, which says little of a loosely held atom.", "The carriers' medians are weighted by the heat that each mode carries, and that of the free path needn't be the product of the other two. These medians follow whichever modes still carry the heat, so more scattering can raise them.", "The carriers' speed along a direction is only its part that way, and the figures that name no direction are of the mean.", "Branches are counted from the lowest at each wavevector.", "The phonons' mesh has 945 wavevectors, and a listed mode's share of the heat is that of all its equivalent wavevectors together. The modes nearest Γ also stand for the longer waves that the mesh misses, so their shares, and those of the lowest frequencies, depend on the mesh.", "Tunnelling between branches is in the conductivity, and is left out of the shares of the heat and of the medians. Tunnelling isn't calculated again for any figure in grains, with one isotope or without four-phonon scattering.", "The grains' walls are taken to scatter every phonon.", "Wavevectors q are in the reciprocal axes of the conventional cell.", "The vibrations are calculated without spin–orbit coupling, which can shift them with such heavy atoms.", "The remaining notes are on the crystal's structure and ground state.", "The ground state's two gaps alone don't show whether spin–orbit coupling has inverted the bands.", "Without spin–orbit coupling, the gap in r²SCAN+rVV10 of a compound of Pb, Bi or Po can be far wider than the real one, as it is in PbTe and Bi₂Te₃.", "With spin–orbit coupling a gap in r²SCAN+rVV10 is usually too narrow, unless the bands are inverted, so it needn't be nearer the real one than the gap without."], "structure": {"cell": {"a": 7.521, "b": 4.338, "c": 10.715, "beta": 103.49}, "sites": [["Bi", "2m", 0.3964, 0, 0.1946], ["Sb", "2n", 0.1015, 0.5, 0.8087], ["Te", "1a", 0, 0, 0], ["Te", "1e", 0.5, 0.5, 0], ["Te", "2m", 0.207, 0, 0.6467], ["Te", "2n", 0.2762, 0.5, 0.3593]], "relaxed_in": "r²SCAN+rVV10", "starting_structure": "an ordered model of a disordered alloy, made by putting other elements into a structure from the Materials Project or the Crystallography Open Database and relaxing it with the learned potential PET-OMat"}, "values": {"conductivity_W_per_m_K": 1.4, "conductivity_by_axis_W_per_m_K": {"a": 1.9, "b": 1.8, "c": 0.59}, "principal_conductivities_W_per_m_K": [0.52, 1.8, 1.9], "isotopically_pure_conductivity_W_per_m_K": 1.4, "conductivity_in_100_nm_grains_W_per_m_K": 0.99, "lattice_thermal_diffusivity_mm2_per_s": 1.2, "isochoric_heat_capacity_MJ_per_m3_K": 1.2, "heat_carriers": {"median_free_path_nm": 31, "median_speed_km_per_s": 1.3, "median_lifetime_ps": 21, "percent_of_heat_capacity_that_carries_half_the_heat": 1.1}, "heat_carriers_along_the_best_direction": {"median_speed_km_per_s": 1.2, "median_lifetime_ps": 24, "percent_of_heat_capacity_that_carries_half_the_heat": 0.56}, "heat_carriers_along_the_worst_direction": {"median_speed_km_per_s": 0.71, "median_lifetime_ps": 45, "percent_of_heat_capacity_that_carries_half_the_heat": 0.16}, "frequency_below_which_heat_is_carried_cm-1": {"50%": 23, "90%": 78}, "percent_of_heat_by_frequency_cm-1": {"0 to 20": 41, "20 to 40": 36, "40 to 60": 9, "60 to 80": 5, "80 to 100": 4, "100 to 120": 3, "over 120": 3}, "percent_of_heat_by_branch": {"1": 32, "2": 22, "3": 23, "4": 2, "5": 2, "6": 2, "7 to 30": 19}, "modes_that_carry_the_most_heat": [{"branch": 3, "at": "q = (1/9, 0, −1/7)", "equivalent_wavevectors": 2, "frequency_cm-1": 15, "speed_km_per_s": 2.6, "lifetime_ps": 98, "percent_of_heat": 2.5}, {"branch": 3, "at": "q = (0, 0, 1/7)", "equivalent_wavevectors": 2, "frequency_cm-1": 10, "speed_km_per_s": 2.0, "lifetime_ps": 160, "percent_of_heat": 2.2}, {"branch": 3, "at": "q = (0, 1/15, 0)", "equivalent_wavevectors": 2, "frequency_cm-1": 15, "speed_km_per_s": 2.8, "lifetime_ps": 59, "percent_of_heat": 2.0}, {"branch": 3, "at": "q = (1/9, 1/15, 0)", "equivalent_wavevectors": 4, "frequency_cm-1": 21, "speed_km_per_s": 2.8, "lifetime_ps": 38, "percent_of_heat": 1.9}, {"branch": 3, "at": "q = (1/9, 0, 0)", "equivalent_wavevectors": 2, "frequency_cm-1": 17, "speed_km_per_s": 3.1, "lifetime_ps": 51, "percent_of_heat": 1.9}, {"branch": 2, "at": "q = (0, 1/15, 1/7)", "equivalent_wavevectors": 4, "frequency_cm-1": 10, "speed_km_per_s": 1.9, "lifetime_ps": 66, "percent_of_heat": 1.6}, {"branch": 1, "at": "q = (0, 1/15, 0)", "equivalent_wavevectors": 2, "frequency_cm-1": 6, "speed_km_per_s": 1.2, "lifetime_ps": 250, "percent_of_heat": 1.5}, {"branch": 2, "at": "q = (1/9, 1/15, −1/7)", "equivalent_wavevectors": 4, "frequency_cm-1": 12, "speed_km_per_s": 2.1, "lifetime_ps": 54, "percent_of_heat": 1.5}], "heat_capacity_weighted_anharmonic_linewidth_percent_of_frequency": 2.9, "cubic_forces_at_classical_thermal_displacements_percent_of_harmonic": 20, "four_phonon_percent_of_heat_carrying_phonons_scattering": 7, "tunnelling_percent_of_conductivity": 10}, "measured": ["Measured on BiSbTe3 (R-3m): thermal conductivity 1 W/(m K) (lattice part, p-type).", "Measured on BiSbTe3 (R-3m): thermal conductivity 0.6 W/(m K) (single crystal, in the basal plane, 298 K, lattice part, p-type)."], "ground_state": {"method": "r²SCAN+rVV10", "program": "dft", "energy_above_hull_meV_per_atom": 0, "magnetic_order": "none"}, "notes_on_the_results": {"notes": ["The direction of the lowest principal value lies 1° from the normal to a and b.", "The conductivity would be 8% higher without four-phonon scattering, and 1% lower in the relaxation-time approximation.", "Our own correction for the longest sound waves, which phono3py's mesh samples poorly, gives 11% of the conductivity.", "A separate calculation of its harmonic spectrum, by frozen waves, found no imaginary mode at its own wavevectors."]}, "run_times": {"this_property": ["Drawing of randomly displaced supercells: 1 s on 4 vCPUs (Intel Xeon).", "r²SCAN+rVV10 single point, 146 runs: from 18 s (40 atoms, 12 k-points) to 1.7 min (50 atoms, 40 k-points) on 16 vCPUs (AMD EPYC), summing to 94 min.", "r²SCAN DFPT permittivity and Born charges with their ground state (10 atoms, 120 k-points, further k-points of its own for the field's response): 3.1 min on 16 vCPUs (AMD EPYC).", "phono3py and FourPhonon, phonon Boltzmann transport with three-phonon scattering and randomly sampled four-phonon processes, after a fit of force constants to given forces (10 atoms, 945 three-phonon q-points): 5.2 min on 16 vCPUs (Intel Xeon).", "Together these used 27 vCPU-hours."]}}